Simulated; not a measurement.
{"formula": "SrIn4", "space_group": "C2/m", "property": "surface energy and work function", "of": {"face": "(1 0 0)", "termination": "SrIn, with In at 0.16 Å beneath it as cut"}, "method": {"name": "r²SCAN on a slab", "program": "dft", "known_error": "In our r²SCAN tests, work functions were 0.2 eV too low on average and up to 0.7 (37 faces of 16 crystals), and five elements' mean surface energies within 21% of measurement; compounds' are untested."}, "notes": ["The surface stress is rough: in our test on one face of a metal, it went from 0.8 to 1.9 N/m with the mesh and the thickness.", "The cut breaks 23.5 Sr–In (3.56 to 4.07 Å) and 7.8 In–In (3.07 to 3.33 Å) bonds per nm², for the two new faces together.", "The slab is bare and stoichiometric. A learned potential (PET-OMat) chose its cut and starting positions, from which r²SCAN relaxed it. A reconstruction may have been missed, and no other thickness was tried."], "values": {"surface_energy_J_per_m2": 0.49, "work_function_eV": 3.25, "tensile_surface_stress_averaged_over_directions_N_per_m": 0.4, "outer_atoms_move_out_from_slab_middle_A": {"In": -0.29, "Sr": -0.28}}, "structure": {"cell": {"a": 12.348, "b": 5.134, "c": 9.956, "beta": 115.39}, "sites": [["Sr", "4i", 0.1597, 0, 0.2143], ["In", "4i", 0.1479, 0, 0.562], ["In", "4i", 0.1648, 0, 0.8656], ["In", "4i", 0.4273, 0, 0.5918], ["In", "4i", 0.4306, 0, 0.0852]], "relaxed_in": "r²SCAN", "starting_structure": "a calculated one from the Materials Project", "slab": {"atoms": 30, "thickness_A": 16.7, "surface_cell": {"a": 5.13, "b": 9.96, "gamma": 90.0}}}, "ground_state": {"method": "r²SCAN", "program": "dft", "energy_above_hull_meV_per_atom": 0, "magnetic_order": "none"}, "run_times": {"this_property": ["The learned potential PET-OMat, first guess at the structure, which DFT may not use (10 atoms): 9 s on 4 vCPUs (AMD EPYC).", "The learned potential PET-OMat, screening and relaxations of candidate slabs, 4 runs (at most 112 atoms): from 48 s (1 face) to 4.0 min (14 faces) on 16 vCPUs, summing to 7.1 min.", "r²SCAN relaxation in a fixed cell, 4 runs (cell with vacuum): from 53 s (20 atoms, 64 k-points, 9 steps) to 61 s (20 atoms, 64 k-points, 7 steps) on 16 vCPUs (AMD EPYC), summing to 3.8 min.", "r²SCAN single point, 7 runs: from 26 s (20 atoms, 121 k-points, cell with vacuum) to 79 s (50 atoms, 30 k-points, cell with vacuum) on 16 vCPUs, summing to 5.7 min.", "Together these used 4.4 vCPU-hours.", "These runs were for 4 cuts of its faces together."]}}